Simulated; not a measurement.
{"material": "amorphous SiO₂/largely crystalline HfO₂ with an oxide layer of 50% Ba and 50% Nd", "family": "dipole layers between amorphous silica and largely crystalline hafnia", "design": {"dopant": "Ba", "codopant": "Nd", "share": 50}, "added_cations_1e14_per_cm2": {"Ba": 3.63, "Nd": 3.63}, "method": "Learned potentials made this structure. NEP89 quenched the two films, and PET-MAD relaxed them, and then, with every mass set to 25 u, melted the middle of the stack at 5000 K, held it at 3200 K for 4.5 ps, cooled it to 1400 K in 9 ps and then to 100 K, and relaxed it. r²SCAN in our DFT code at 500 eV (PAW, Γ point, dipole correction) then relaxed it for up to 12 steps, towards 0.12 eV/Å. Atoms tagged 0 stayed where the potentials put them, and those tagged 2 moved as one body. The undoped stacks' and crystalline oxides' values were calculated beforehand in our DFT code, with the same PAW files. A threshold shift is the vacuum step of a blank, which is the same stack with a layer of HfO₂, less this stack's. The learned potential is poor for open 4f shells, so it melted La in place of Nd, and only the DFT relaxation tells the two apart. There Nd is trivalent, with its 4f electrons held in the core, so their levels are left out of the gap.", "check_against_measurements": "This method missed its check: for six elements, differences between mean shifts were 0.32 V off, where 0.25 was allowed and predicting no change gives 0.44. That supports a large change's direction, and not its size. The other quantities are unchecked. No measured shift was compared for Ba. No measured shift was compared for Nd.", "limits": "There is no silicon channel, gate metal or fixed charge, and the layer was put at the interface by hand. The potentials have no explicit long-range electrostatics. PET-MAD's energies favour large dipoles more than r²SCAN's do, so it probably exaggerates differences between layers. The slab's free faces can set its gap. The melt's height is fixed by an assumed volume for each oxide, which the added thickness mostly repeats.", "note": "This is one small glass. Its step scatters from glass to glass by 0.6 to 1.2 V, depending on the layer, so only the mean of many is a prediction. A state's shares are as our DFT code divides it among the atoms, and another division would give other shares.", "caution": "Some of these results are doubtful; see the notes after them.", "zero_of_the_shifts": "The blank only adds HfO₂ to HfO₂, which should shift nothing, yet its vacuum step lies 0.26 ± 0.05 V from that of the stack with no layer, for an unknown cause. So the zero of these shifts is unsure by about that much, and those from the blank were mostly more negative than the measured ones.", "threshold_shift_of_all_cells_V": {"mean": -1.04, "standard_error": 0.076, "cells": 128, "mean_from_the_stack_with_no_layer": -0.775}, "r2SCAN": {"vacuum_step_hafnia_less_silica_eV": -0.137, "slab_gap_eV": 3.829, "highest_filled_state_shares": {"Si": 0.02, "O": 0.95, "Hf": 0.01, "Ba": 0.0, "Nd": 0.01}, "lowest_empty_state_shares": {"Si": 0.37, "O": 0.62, "Hf": 0.0, "Ba": 0.01, "Nd": 0.0}, "threshold_shift_V": -0.484, "largest_force_left_eV_per_angstrom": 0.173, "dopants": {"Ba": {"effective_coordination_number": 6.15, "oxygen_bond_angstrom": 2.718, "share_of_its_oxygens_on_Si": 0.7, "share_of_its_oxygens_on_Hf": 0.43}, "Nd": {"effective_coordination_number": 5.79, "oxygen_bond_angstrom": 2.41, "share_of_its_oxygens_on_Si": 0.55, "share_of_its_oxygens_on_Hf": 0.59}}, "Si_O_Si_bridges": 38, "oxygens_on_one_Si": 21, "O_O_bonds": 0}, "structure_from_the_learned_potentials": {"cell_angstrom": [10.5, 10.5, 30.0], "elements": "Si O O Si Si O O O O Si O O O Si O Si O Si O O O O Si O Si Si Si Si O O Si O O O Si Si Si Si O O O O Si O O O Si O O O O O O O O Si O O O O O O O O O Si O Si O Si O Si O O O Hf O O Hf O Hf Hf Hf O O Hf Hf O Hf O O O Hf O Hf O O O O O Hf Hf O O Hf O Hf O O O O O O Hf Hf O O Hf O O O O O Hf O Hf O O O Hf O Hf O O O Hf Hf O O Hf O O O O O Ba Nd O O O O Ba O O O Ba Nd Nd Ba O Nd O", "tags": "011110101110101011011100011100110011010010000101001111111101111000100001212211212121211222211211112122212211112111122122121122222212211212112121111111111111111111", "positions_angstrom": [[6.169, 8.598, 8.771], [0.88, 10.305, 11.786], [9.902, 3.037, 10.225], [9.852, 10.07, 11.3], [9.031, 0.985, 13.658], [3.147, 6.063, 7.012], [3.579, 4.877, 12.728], [7.966, 6.501, 6.268], [2.538, 8.384, 11.472], [3.637, 2.546, 17.015], [8.933, 5.158, 17.423], [3.481, 0.656, 8.432], [5.897, 5.912, 11.992], [1.668, 5.991, 7.702], [1.421, 6.118, 11.707], [1.436, 3.488, 6.403], [0.699, 8.393, 13.615], [1.733, 9.236, 12.741], [7.749, 8.847, 8.962], [9.918, 6.737, 15.722], [5.042, 1.192, 10.443], [0.072, 8.314, 19.29], [9.06, 3.06, 6.749], [9.16, 4.525, 7.393], [2.323, 1.757, 8.619], [10.052, 3.411, 11.83], [6.525, 7.329, 11.482], [1.935, 5.056, 12.838], [2.502, 4.258, 5.39], [5.231, 5.897, 5.612], [8.721, 7.788, 9.693], [9.104, 4.564, 12.258], [0.892, 1.212, 9.141], [1.892, 6.64, 9.182], [2.38, 6.952, 10.693], [10.349, 7.343, 20.671], [6.396, 6.218, 6.756], [10.235, 5.312, 16.47], [6.425, 4.864, 7.693], [9.197, 1.808, 7.782], [2.771, 1.291, 16.412], [5.918, 7.503, 7.612], [6.14, 3.351, 7.116], [2.119, 2.193, 7.067], [5.834, 2.175, 8.186], [2.913, 2.69, 9.835], [3.899, 4.96, 6.039], [3.817, 6.222, 10.536], [10.445, 3.09, 5.808], [4.702, 3.563, 6.367], [10.077, 0.675, 14.869], [2.759, 9.935, 13.778], [1.158, 3.682, 12.346], [9.851, 2.072, 12.75], [5.665, 8.148, 10.286], [4.056, 2.43, 10.991], [5.0, 3.768, 10.87], [9.202, 0.539, 10.167], [7.493, 2.953, 6.234], [3.752, 2.064, 12.493], [7.888, 6.866, 10.725], [9.811, 8.555, 10.628], [8.683, 9.567, 17.156], [9.209, 6.753, 8.6], [0.376, 6.528, 6.781], [5.028, 0.92, 8.85], [1.074, 5.476, 17.464], [9.854, 1.72, 9.264], [5.696, 10.062, 8.35], [9.309, 6.097, 7.151], [1.32, 4.409, 7.763], [4.576, 5.187, 11.477], [7.102, 10.017, 22.792], [7.105, 8.495, 19.09], [1.848, 2.282, 24.558], [5.353, 3.653, 23.083], [7.081, 0.525, 18.921], [9.156, 6.175, 20.475], [3.604, 6.237, 24.186], [10.493, 3.44, 19.084], [1.852, 3.652, 23.085], [5.305, 9.816, 19.3], [8.852, 8.903, 23.085], [5.273, 6.115, 20.665], [5.355, 5.091, 24.609], [1.654, 4.674, 19.308], [8.893, 9.769, 19.198], [7.101, 7.491, 22.601], [0.104, 6.238, 24.186], [0.099, 7.49, 22.601], [8.852, 7.533, 24.559], [1.247, 6.318, 20.465], [1.878, 9.772, 19.212], [5.354, 10.342, 24.608], [8.673, 4.522, 19.275], [4.18, 7.943, 15.451], [2.024, 8.725, 20.986], [8.776, 3.334, 20.991], [1.849, 7.532, 24.561], [5.153, 0.444, 14.961], [1.851, 8.902, 23.087], [7.104, 6.238, 24.185], [3.597, 7.49, 22.602], [7.074, 3.297, 18.969], [0.102, 0.989, 24.183], [0.102, 10.016, 22.795], [0.053, 1.894, 20.463], [3.245, 3.102, 18.574], [1.806, 0.893, 20.683], [8.947, 8.521, 21.015], [0.098, 2.24, 22.599], [3.215, 3.69, 15.902], [5.2, 3.369, 20.792], [5.344, 4.727, 19.086], [7.042, 7.203, 20.567], [8.852, 10.341, 24.609], [3.596, 2.24, 22.599], [3.784, 9.819, 15.925], [0.104, 4.767, 22.796], [1.853, 10.34, 24.609], [5.2, 5.396, 17.192], [5.35, 2.283, 24.554], [1.94, 3.448, 20.923], [3.48, 7.207, 20.52], [1.855, 5.09, 24.61], [3.603, 0.989, 24.184], [8.849, 2.283, 24.555], [3.602, 4.766, 22.795], [5.35, 7.533, 24.557], [8.852, 3.654, 23.083], [5.363, 8.588, 20.99], [7.103, 0.99, 24.182], [3.602, 10.016, 22.795], [8.836, 0.808, 20.658], [2.029, 9.278, 17.111], [5.352, 8.904, 23.084], [3.57, 1.944, 20.452], [7.098, 2.242, 22.598], [3.681, 8.41, 19.005], [7.052, 1.929, 20.478], [8.853, 5.092, 24.609], [5.326, 0.838, 20.749], [7.103, 4.769, 22.793], [5.362, 9.696, 17.244], [6.821, 8.178, 12.765], [6.959, 7.234, 16.79], [3.176, 6.12, 16.31], [5.239, 2.373, 16.98], [3.397, 5.64, 19.132], [10.372, 3.924, 15.65], [0.119, 0.41, 18.877], [9.335, 6.779, 13.131], [8.901, 10.182, 12.623], [7.07, 5.815, 19.086], [1.691, 5.403, 14.344], [5.388, 3.079, 14.259], [1.293, 2.525, 14.756], [0.127, 9.064, 15.932], [5.136, 10.087, 12.638], [7.599, 1.455, 14.183], [6.933, 0.783, 16.504], [3.585, 0.452, 19.006]]}, "structure_after_r2SCAN": {"cell_angstrom": [10.5, 10.5, 30.0], "elements": "Si O O Si Si O O O O Si O O O Si O Si O Si O O O O Si O Si Si Si Si O O Si O O O Si Si Si Si O O O O Si O O O Si O O O O O O O O Si O O O O O O O O O Si O Si O Si O Si O O O Hf O O Hf O Hf Hf Hf O O Hf Hf O Hf O O O Hf O Hf O O O O O Hf Hf O O Hf O Hf O O O O O O Hf Hf O O Hf O O O O O Hf O Hf O O O Hf O Hf O O O Hf Hf O O Hf O O O O O Ba Nd O O O O Ba O O O Ba Nd Nd Ba O Nd O", "tags": "011110101110101011011100011100110011010010000101001111111101111000100001212211212121211222211211112122212211112111122122121122222212211212112121111111111111111111", "positions_angstrom": [[6.169, 8.598, 8.771], [0.741, 10.289, 11.808], [9.855, 3.013, 10.228], [9.734, 10.022, 11.253], [8.756, 0.807, 13.588], [3.147, 6.063, 7.012], [3.394, 4.768, 12.792], [7.966, 6.501, 6.268], [2.358, 8.301, 11.388], [3.01, 1.948, 16.735], [8.512, 4.307, 16.798], [3.481, 0.656, 8.432], [5.78, 5.887, 12.049], [1.668, 5.991, 7.702], [1.293, 5.976, 11.648], [1.436, 3.488, 6.403], [0.505, 8.314, 13.506], [1.584, 9.11, 12.644], [7.749, 8.847, 8.962], [9.483, 6.325, 15.534], [4.995, 1.194, 10.446], [-0.346, 7.511, 18.86], [9.06, 3.06, 6.749], [9.16, 4.525, 7.393], [2.323, 1.757, 8.619], [9.831, 3.325, 11.852], [6.419, 7.279, 11.479], [1.743, 4.991, 12.881], [2.502, 4.258, 5.39], [5.231, 5.897, 5.612], [8.665, 7.748, 9.696], [8.787, 4.421, 12.169], [0.892, 1.212, 9.141], [1.892, 6.64, 9.182], [2.289, 6.84, 10.71], [9.916, 6.483, 20.197], [6.396, 6.218, 6.756], [9.868, 4.782, 16.02], [6.425, 4.864, 7.693], [9.197, 1.808, 7.782], [2.296, 0.669, 16.049], [5.918, 7.503, 7.612], [6.14, 3.351, 7.116], [2.119, 2.193, 7.067], [5.834, 2.175, 8.186], [2.908, 2.719, 9.805], [3.899, 4.96, 6.039], [3.732, 6.12, 10.612], [10.445, 3.09, 5.808], [4.702, 3.563, 6.367], [9.845, 0.379, 14.715], [2.688, 9.744, 13.613], [0.924, 3.621, 12.406], [9.577, 1.932, 12.688], [5.61, 8.133, 10.268], [3.959, 2.379, 11.026], [4.938, 3.689, 11.045], [9.181, 0.5, 10.09], [7.493, 2.953, 6.234], [3.496, 1.946, 12.47], [7.765, 6.821, 10.67], [9.763, 8.493, 10.62], [8.15, 9.042, 16.738], [9.209, 6.753, 8.6], [0.376, 6.528, 6.781], [5.028, 0.92, 8.85], [0.587, 4.885, 17.159], [9.854, 1.72, 9.264], [5.696, 10.062, 8.35], [9.309, 6.097, 7.151], [1.32, 4.409, 7.763], [4.46, 5.112, 11.604], [6.634, 9.147, 22.304], [6.674, 7.638, 18.628], [1.381, 1.412, 24.07], [4.885, 2.783, 22.595], [6.629, -0.34, 18.644], [8.746, 5.319, 19.916], [3.136, 5.367, 23.698], [10.06, 2.6, 18.557], [1.384, 2.782, 22.597], [4.877, 8.979, 18.908], [8.384, 8.033, 22.597], [4.854, 5.221, 20.117], [4.887, 4.221, 24.121], [1.179, 3.858, 18.843], [8.434, 8.968, 18.801], [6.633, 6.621, 22.113], [-0.364, 5.368, 23.698], [-0.368, 6.62, 22.113], [8.384, 6.663, 24.071], [0.846, 5.502, 20.036], [1.43, 8.935, 18.796], [4.886, 9.472, 24.12], [8.276, 3.669, 18.657], [3.904, 7.476, 15.113], [1.664, 7.878, 20.499], [8.284, 2.529, 20.473], [1.382, 6.662, 24.073], [4.81, 0.237, 14.936], [1.384, 8.032, 22.599], [6.636, 5.368, 23.697], [3.129, 6.62, 22.114], [6.801, 2.321, 18.298], [-0.365, 0.119, 23.695], [-0.366, 9.146, 22.307], [-0.361, 1.091, 19.975], [2.417, 2.198, 18.249], [1.343, 0.029, 20.227], [8.481, 7.642, 20.538], [-0.369, 1.37, 22.111], [2.667, 3.148, 15.676], [4.805, 2.501, 20.175], [4.95, 3.861, 18.406], [6.612, 6.286, 20.058], [8.384, 9.471, 24.121], [3.128, 1.37, 22.112], [3.446, 9.321, 15.628], [-0.364, 3.897, 22.308], [1.385, 9.47, 24.121], [4.822, 4.8, 16.594], [4.882, 1.413, 24.066], [1.39, 2.598, 20.498], [3.091, 6.311, 20.032], [1.387, 4.22, 24.122], [3.135, 0.119, 23.696], [8.382, 1.413, 24.067], [3.135, 3.896, 22.307], [4.882, 6.662, 24.069], [8.385, 2.784, 22.595], [4.886, 7.682, 20.511], [6.635, 0.119, 23.694], [3.134, 9.146, 22.307], [8.449, -0.013, 20.213], [1.696, 8.506, 16.687], [4.884, 8.034, 22.596], [3.105, 1.093, 19.995], [6.63, 1.372, 22.11], [3.294, 7.457, 18.442], [6.596, 1.151, 20.022], [8.386, 4.222, 24.121], [4.851, -0.009, 20.345], [6.636, 3.899, 22.305], [5.062, 9.101, 16.877], [6.742, 8.095, 12.782], [6.503, 6.797, 16.169], [2.734, 5.884, 16.276], [4.616, 2.028, 17.043], [2.987, 4.732, 18.591], [10.224, 3.59, 14.998], [-0.303, -0.447, 18.354], [9.222, 6.606, 12.991], [8.653, 10.086, 12.465], [6.657, 4.908, 18.556], [1.476, 5.562, 14.303], [5.079, 3.035, 14.464], [1.111, 1.97, 14.31], [-0.306, 8.709, 15.724], [5.191, 10.123, 12.611], [7.313, 1.18, 14.158], [6.524, 0.378, 16.411], [3.15, -0.417, 18.562]]}, "notes_on_the_results": {"known_limit": "Where our DFT code holds a lanthanide's 4f shell in the core, it uses pslibrary's PAW files with an added f projector. That projector was set by agreement with VASP, so a repeat in VASP isn't wholly independent. "}, "run_times": ["melt and quench of 2 cells with the learned potential PET-MAD, 64 runs (162 atoms): 2,136 to 4,537 s each on 4 vCPUs (AMD EPYC, Intel Xeon).", "r²SCAN relaxation in our DFT code, 128 runs (162 atoms): 134 to 1,223 s each on 16 vCPUs (AMD EPYC, Intel Xeon).", "HSE06 single point in our DFT code, 4 runs (162 atoms): 414 to 756 s each on 16 vCPUs (AMD EPYC, Intel Xeon)."]}